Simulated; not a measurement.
{"formula": "BaCu2", "space_group": "I4_1/amd", "property": "orbital make-up of the electronic states", "method": {"name": "r²SCAN, with Löwdin's projections of the states", "program": "our DFT code", "known_error": "In our tests on 61 crystals, our DFT code and VASP agreed within 0.05 eV on a centre and 1 point on a share nine times in ten, but another choice of orbitals often changes a share by 10 to 60% of itself, and typically moves a centre by 0.1 eV, or by 0.3 for an early metal's d and 0.7 for a metal's p."}, "notes": ["Our DFT code projects the states on free atoms' orbitals, made orthogonal by Löwdin's method, and our own script averages over energy, so counts and shares are approximate.", "A shell's centre is the mean energy of the middle 80% of its filled states, over all its element's atoms, and its marks are the means around their 10% and 90% points. Its count includes its share of the bonds, so a formally empty shell has one too.", "Energies are from the Fermi level, and states are counted down to −12 eV, or −17 for Ba 5p. A shell may have gaps between its marks, so its centre is a mean and needn't be a level. Weight in a distant band can pull a mark far out, and the centre too.", "Densities of states are of both spins, and are converged to about 5%, except beside narrow peaks and in dips. Those at the Fermi level are averaged over about 0.1 eV, so beside a steep edge they take in its tail.", "The empty d shell of Ba is projected on for the shares, and not for the counts.", "The d shell of Ba is wide enough to take in part of the neighbours' states, so its weight at the Fermi level can be too high.", "These states are calculated without spin–orbit coupling, which would split Ba 5p."], "caution": "Some of these results are doubtful; see the notes after them.", "values": {"filled_shells": {"Ba 5p": {"electrons_per_atom": 6.0, "centre_eV": -13.89, "lower_mark_eV": -14.1, "upper_mark_eV": -13.7}, "Cu 3d": {"electrons_per_atom": 9.9, "centre_eV": -2.93, "lower_mark_eV": -3.5, "upper_mark_eV": -2.2}}, "states_at_the_fermi_level_per_eV_per_atom": 0.46, "mean_states_per_eV_per_atom_in_ranges_from_the_fermi_level": {"−1.5 to 0 eV": 0.31, "−0.3 to 0 eV": 0.3, "0 to 0.3 eV": 0.52, "0 to 1.5 eV": 0.81}, "shares_at_the_fermi_level_percent": {"Ba 5d": 51, "Cu 3d": 9, "the rest": 40}, "states_at_the_fermi_level_per_eV_per_atom_of_its_element": {"Ba 5d": 0.7, "Cu 3d": 0.06}}, "structure": {"origin_choice": 2, "cell": {"a": 4.427, "c": 14.946}, "sites": [["Ba", "4a", 0, 0.75, 0.125], ["Cu", "8e", 0, 0.25, 0.2918]], "relaxed_in": "r²SCAN", "starting_structure": "a calculated one from the Alexandria database"}, "ground_state": {"method": "r²SCAN", "program": "our DFT code", "energy_above_hull_meV_per_atom": 44, "magnetic_order": "none"}, "notes_on_the_results": {"notes": ["Within 1.5 eV of the Fermi level the density of states, per eV and atom and averaged over about 0.1 eV, is highest (1.44) at the upper end of that range. Within 1.5 eV of the Fermi level it is lowest (0.20) at −1.20 eV.", "The rest of the states lies in shells that aren't named, such as most elements' outer s, or in no orbital, as between the atoms. At the Fermi level it is so large that the named shells are a poor description. Most metals' empty p shells aren't projected on, so their neighbours' counts and shares take in part of that weight."]}, "run_times": {"this_property": ["Our DFT code, r²SCAN single point with density of states, 2 runs (6 atoms, 9×9×9 k-mesh, 16×16×16 k-mesh for the density of states): 13 to 26 s each on 16 vCPUs.", "Of these, the runs added for the analysis of the shells (methods run: r²SCAN) used 6.9 vCPU-minutes.", "Of these, the runs added for the analysis of the Fermi level (methods run: r²SCAN) used 3.5 vCPU-minutes.", "A calculation may also rest on runs that weren't added for it."]}}